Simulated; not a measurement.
{"formula": "LaPd2In2", "space_group": "I4/mmm", "property": "optical response and colour of a metal", "method": {"name": "r²SCAN", "program": "dft", "known_error": "In our tests on 21 metals, its reflectance near 633 nm missed the measured one by 4 percentage points in the median, but by 19 to 28 in copper, TiN and AuAl₂, and in an earlier test by 38 in VN."}, "notes": ["The spectrum is that of independent particles, without local fields or spin–orbit coupling. The free electrons' damping isn't calculated, but taken as 0.1 eV. The transitions between bands are smeared by 0.1 eV, and their lifetimes, which would smooth peaks and dips, are left out.", "A reflectance is a flat surface's at normal incidence, and the colour is that of its mirror reflection in daylight. They and ε are means over polarisations. The film is free-standing and has that mean ε, and the sunlight is AM1.5G. The sphere is far smaller than the wavelength, and a value for a range is a mean over photon energy.", "r²SCAN misplaces the f levels of La, so the transitions from or to them are unreliable.", "The lowest plasmon is taken as the first energy at which ε₁ rises through zero with an ε₂ under 2, or under 5 if that zero is sharp. The strongest peak of energy loss can lie far higher. Over 8 eV ε₁ often grazes zero, so the plasmon can be many eV wide, and another zero could have counted. Its energy hasn't been tested against measurement."], "structure": {"cell": {"a": 4.388, "c": 11.821}, "sites": [["La", "2a", 0, 0, 0], ["Pd", "4e", 0, 0, 0.3877], ["In", "4d", 0, 0.5, 0.25]], "relaxed_in": "r²SCAN", "starting_structure": "a calculated one from the Alexandria database"}, "values": {"unscreened_plasma_energy_of_free_electrons_eV": 5.43, "least_unscreened_plasma_energy_over_polarisations_eV": 3.83, "polarisation_of_plasmon_and_onset": "across c", "lowest_plasmon_eV": 11.23, "interband_onset_eV": null, "reflectance_percent": {"450 nm": 44, "550 nm": 50, "633 nm": 62, "650 nm": 63}, "permittivity_at_633_nm": {"ε1": -7.1, "ε2": 10}, "interband_ε2": {"0.5 eV": 81, "0.75 eV": 43, "1 eV": 25, "1.25 eV": 20, "1.5 eV": 13, "2 eV": 9.5, "3 eV": 9.1, "5 eV": 5.5}, "plasmonic_quality_−ε1/ε2_at_633_nm": 0.7, "colour_CIELAB": {"L*": 77, "a*": 7, "b*": 9, "C*": 11}, "sunlight_absorbed_by_an_opaque_piece_percent": 35, "daylight_through_a_10_nm_film_percent": 42, "width_of_hyperbolic_range_eV": 0.0, "absorption_of_a_small_sphere_in_water_um2_per_um3": {"400 to 700 nm": 26, "700 to 1350 nm": 5.3}, "mean_interband_ε2_from_800_to_2500_nm": 33}, "ground_state": {"method": "r²SCAN", "program": "dft", "energy_above_hull_meV_per_atom": 76, "magnetic_order": "none"}, "notes_on_the_results": {"notes": ["The free electrons' plasma energy is 5.43 eV (6.1 across c and 3.8 along c). The plasmon is given for light polarised across c, where the crystal conducts best. That polarisation's ε₁ first rises through zero at 6.72 eV, but with an ε₂ of 3.8 that is too damped to count as a plasmon. With such a loss a zero counts only if its width is under a fifth of its energy, and this one's width is 2.48 eV. The lowest zero that is sharp, or has little loss, is the plasmon at 11.23 eV.", "Up to 8 eV, the mean ε₂ of the transitions between bands has a local peak of 5.1 at 6.9 eV. For light polarised across c, the ε₂ of the transitions between bands is already over 1 at 0.3 eV, the lowest energy that is looked at, so no onset is given. A clear window, in which it stays under 1 just above the plasmon, is looked for only where the plasmon lies under 5 eV.", "At 633 nm, by axis, ε is −9.1 + 8.9i across c and −3.2 + 13i along c. Depending on the polarisation, it reflects 67% across c and 52% along c, a contrast of 15 points.", "The absorption of a small sphere of it in water has no strong, clear peak between 0.5 and 5 eV, but rises to 95 μm² per μm³ by 5 eV. The sphere's plasmon needs ε₁ near −3.5 and a small ε₂.", "From 3.13 eV to 3.60 eV, ε₁ is negative for one polarisation and positive for another, and that is the widest of several such stretches. But to count as hyperbolic it has to be larger in size than ε₂ in both, and no such range is 0.05 eV wide. Within that stretch it comes nearest at 3.52 eV, where ε is −1.5 + 8.5i across c and 2.5 + 13i along c.", "The remaining notes are on the crystal's structure and ground state.", "Another structure of this formula, one from Alexandria in space group P2_1/m, lies 47 meV per atom below the crystal."]}, "run_times": {"this_property": ["r²SCAN single point with independent-particle optics (5 atoms, 512 k-points, 94 bands, k·p interpolation between the k-points): 80 s on 4 vCPUs (Intel Xeon)."]}}